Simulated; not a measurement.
{"formula": "NiP2O7", "space_group": "P2_1", "property": "band gap", "method": {"name": "HSE06, without phonons or spin–orbit coupling, but for the values that name the coupling", "program": "dft", "known_error": "In our tests on eight compounds of Cr, Fe, Co or Ni without moments, HSE06's gap was always wider than the measured one, by 0.5 to 2.3 eV, about as much as it lay above plain r²SCAN's."}, "notes": ["If this gap lies between the filled and the empty d levels of Ni, HSE06 may overstate it, since in pyrite it sets such levels over 1 eV farther apart than GW does (Zhang and Jiang, 2021, Front. Chem. 9, 747972).", "HSE06's band edges were sought on its k-mesh, at points where the ground state's bands lie at or near their edges, and where its own levels pointed to a narrower gap. So a place that symmetry doesn't fix is usually taken from those bands, and is only rough.", "Coordinates of k are in the reciprocal axes of the conventional cell."], "caution": "The crystal's structure or ground state is in some doubt; see the notes after the results.", "structure": {"cell": {"a": 4.621, "b": 7.582, "c": 6.729, "beta": 105.83}, "sites": [["Ni", "2a", 0.2213, 0, 0.2282], ["P", "2a", 0.2255, 0.7323, 0.6005], ["P", "2a", 0.3892, 0.3213, 0.008], ["O", "2a", -0.0584, 0.6932, 0.6678], ["O", "2a", 0.1497, 0.4623, 0.9625], ["O", "2a", 0.1103, 0.8353, 0.4013], ["O", "2a", 0.2825, 0.1308, 0.0108], ["O", "2a", 0.4238, 0.8679, 0.7619], ["O", "2a", 0.4122, 0.5672, 0.5885], ["O", "2a", 0.4019, 0.8119, 0.1335]], "relaxed_in": "r²SCAN+U (U = 2.4 eV on Ni)", "starting_structure": "a calculated one from the Alexandria database"}, "values": {"band_gap_eV": 2.03, "gap_type": "indirect, but nearly direct", "valence_top_at": "zone-boundary point k = (0, 0.5, 0.5)", "conduction_bottom_at": "near k = (0.24, 0, 0.2)", "least_direct_gap_eV": 2.06, "least_direct_gap_at": "near k = (0.24, 0, 0.2)", "band_gap_with_spin_orbit_eV": 2.02}, "ground_state": {"method": "r²SCAN+U", "program": "dft", "energy_above_hull_meV_per_atom": 193, "band_gap_eV": 0.95, "magnetic_order": "none"}, "notes_on_the_results": {"notes": ["The gap with spin–orbit coupling is HSE06's, less the 0.01 eV that the coupling takes from the gap in r²SCAN on this structure.", "The remaining notes are on the crystal's structure and ground state.", "The crystal's relaxation moved far from the starting structure."]}, "run_times": {"this_property": ["HSE06 single point with band energies (20 atoms, 72 k-points, bands at 8 k-points): 38 s on 16 vCPUs (AMD EPYC).", "r²SCAN single point (20 atoms, 40 k-points): 15 s on 4 vCPUs (AMD EPYC).", "r²SCAN single point (20 atoms, 192 k-points): 12 s on 16 vCPUs (AMD EPYC).", "r²SCAN single point with band energies, 3 runs (20 atoms, 96 k-points): from 12 s (bands at 30 k-points) to 23 s (bands at 175 k-points) on 16 vCPUs (AMD EPYC), summing to 49 s.", "r²SCAN+SOC single point with band energies (20 atoms, 60 k-points, with a search for the band edges over many further k-points): 54 s on 16 vCPUs (AMD EPYC).", "Together these used 42 vCPU-minutes.", "Of these, the runs added for a hybrid functional (methods run: HSE06) used 10 vCPU-minutes.", "Of these, the runs added for a study of the band edges with spin–orbit coupling (methods run: r²SCAN, r²SCAN+SOC) used 32 vCPU-minutes.", "A calculation may also rest on runs that weren't added for it."]}}